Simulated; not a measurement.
{"formula": "Nb3Te5", "space_group": "P1", "property": "relaxed structure and formation energy", "method": {"name": "r²SCAN+rVV10", "program": "dft"}, "notes": ["A learned potential took the relaxation's first steps, and DFT finished it. No distortion of lower symmetry was looked for, except any that an order of spins or orbitals brings, so the crystal may be unstable against one.", "The values with spin–orbit coupling rest on a further run, with no atom moved and the spins started along c. All the others leave it out.", "The hull is built from a list of measured and predicted phases of these elements, in the same method. Most of those were relaxed by a learned potential and then loosely by DFT, which in a few left the potential's cell as it was.", "In our tests the cohesive energies of 22 transition metals missed by 0.4 eV per atom on average, and a compound carries its elements' errors in proportion.", "The states at the Fermi level are averaged over about 0.1 eV.", "A label such as Nb1 counts that element's sites, in the structure's order.", "The formation energy is relative to bcc Nb and trigonal Te.", "r²SCAN+rVV10 can give a metal moments that are too large, or that the real one lacks, and can choose the wrong order."], "caution": "Some of these results are doubtful; see the notes after them.", "values": {"formation_energy_eV_per_atom": -0.508, "energy_above_hull_meV_per_atom": 45, "cohesive_energy_eV_per_atom": 4.61, "band_gap_eV": 0.0, "states_at_fermi_level_per_eV_per_atom": 0.31, "unenhanced_sommerfeld_coefficient_mJ_per_K2_per_mol_of_atoms": 0.74, "density_g_per_cm3": 7.4, "volume_Å3_per_atom": 25.72, "magnetic_order": "ferromagnetic", "kind_of_order_is_decided_in_this_method": false, "net_moment_μB_per_formula_unit": 0.27, "formation_energy_with_spin_orbit_eV_per_atom": -0.502, "band_gap_with_spin_orbit_eV": 0.0, "states_at_fermi_level_with_spin_orbit_per_eV_per_atom": 0.31, "dimensions_of_bonding": 3, "is_polar": true, "nearest_neighbours_Å": {"Nb–Te": 2.68}, "neighbours": {"Nb1 and Nb8": "6 Te at 2.68 to 2.87 Å and 1 Nb at 3.36 to 3.52 Å [NbTe₆ octahedron, angles 84 to 98°]", "Nb2, Nb4 and Nb9": "6 Te at 2.70 to 2.85 Å [NbTe₆ trigonal prism]", "Nb3, Nb5, Nb6 and Nb12": "6 Te at 2.75 to 2.84 Å and 1 Nb at 3.36 to 3.57 Å [NbTe₆ trigonal prism]", "Nb7": "6 Te at 2.79 to 2.85 Å and 5 Nb at 3.56 to 3.75 Å [NbTe₆ trigonal prism]", "Nb10": "6 Te (2 at 2.79, 2 at 2.81 and 2 at 2.82 Å) [NbTe₆ trigonal prism]", "Nb11": "6 Te (1 at 2.80, 3 at 2.82 and 2 at 2.83 Å) and 4 Nb (1 at 3.56, 1 at 3.61 and 2 at 3.69 Å) [NbTe₆ trigonal prism]", "Te1, Te7, Te9, Te12, Te15 and Te18": "4 Nb at 2.69 to 2.85 Å", "Te2, Te5, Te10, Te11 and Te14": "3 Nb at 2.78 to 2.83 Å", "Te3, Te8 and Te19": "3 Nb at 2.79 to 2.85 Å", "Te4, Te6, Te16 and Te20": "4 Nb at 2.79 to 2.87 Å", "Te13": "4 Nb (1 at 2.78, 2 at 2.81 and 1 at 2.82 Å)", "Te17": "4 Nb (1 at 2.68, 1 at 2.70 and 2 at 2.82 Å)"}, "lowest_mixture_of_other_formulas": [{"formula": "NbTe2", "space_group": "C2/m", "share_of_atoms": 0.562, "formation_energy_eV_per_atom": -0.547, "structure_is_from": "the Materials Project"}, {"formula": "Nb3Te4", "space_group": "P6_3/m", "share_of_atoms": 0.438, "formation_energy_eV_per_atom": -0.561, "structure_is_from": "the Materials Project"}], "energy_above_that_mixture_meV_per_atom": 45}, "structure": {"cell": {"a": 8.837, "b": 9.911, "c": 10.347, "alpha": 94.05, "beta": 95.38, "gamma": 113.28}, "sites": [["Nb", "1a", 0, 0, 0], ["Nb", "1a", 0.035, 0.9002, 0.5055], ["Nb", "1a", 0.147, 0.3136, 0.6081], ["Nb", "1a", 0.2315, 0.7083, 0.7033], ["Nb", "1a", 0.329, 0.1031, 0.8097], ["Nb", "1a", 0.4297, 0.5056, 0.8957], ["Nb", "1a", 0.5537, 0.9185, 0.0061], ["Nb", "1a", 0.6118, 0.4056, 0.5789], ["Nb", "1a", 0.638, 0.3048, 0.1037], ["Nb", "1a", 0.7486, 0.7191, 0.1976], ["Nb", "1a", 0.8411, 0.1046, 0.2913], ["Nb", "1a", 0.9361, 0.5126, 0.4073], ["Te", "1a", 0.0578, 0.9624, 0.2523], ["Te", "1a", 0.0978, 0.4553, 0.8339], ["Te", "1a", 0.1383, 0.3631, 0.3416], ["Te", "1a", 0.2096, 0.8524, 0.9397], ["Te", "1a", 0.2391, 0.7576, 0.4412], ["Te", "1a", 0.3031, 0.2604, 0.0378], ["Te", "1a", 0.3312, 0.1467, 0.5448], ["Te", "1a", 0.4119, 0.6625, 0.1298], ["Te", "1a", 0.4345, 0.5722, 0.6361], ["Te", "1a", 0.5063, 0.055, 0.2351], ["Te", "1a", 0.5343, 0.962, 0.7411], ["Te", "1a", 0.6047, 0.4632, 0.3227], ["Te", "1a", 0.6313, 0.3539, 0.842], ["Te", "1a", 0.7035, 0.8567, 0.4269], ["Te", "1a", 0.7294, 0.7465, 0.9276], ["Te", "1a", 0.8116, 0.2525, 0.526], ["Te", "1a", 0.8453, 0.1813, 0.0341], ["Te", "1a", 0.9021, 0.6595, 0.6406], ["Te", "1a", 0.9412, 0.5622, 0.1429], ["Te", "1a", 0.9969, 0.0554, 0.7318]], "relaxed_in": "r²SCAN+rVV10", "before_relaxation": {"source": "a guess, made by putting other elements into another crystal's structure, and relaxing or resizing it with learned potentials", "space_group": "P1", "cell": {"a": 8.929, "b": 9.963, "c": 10.418, "alpha": 93.99, "beta": 95.59, "gamma": 113.25}, "sites": [["Nb", "1a", 0, 0, 0], ["Nb", "1a", 0.0249, 0.8995, 0.5111], ["Nb", "1a", 0.1392, 0.3119, 0.6163], ["Nb", "1a", 0.2232, 0.706, 0.7081], ["Nb", "1a", 0.3246, 0.1079, 0.8121], ["Nb", "1a", 0.4258, 0.4993, 0.8972], ["Nb", "1a", 0.5452, 0.916, 0.0136], ["Nb", "1a", 0.5991, 0.4019, 0.596], ["Nb", "1a", 0.6294, 0.3025, 0.1124], ["Nb", "1a", 0.7352, 0.7135, 0.2086], ["Nb", "1a", 0.8288, 0.1021, 0.3026], ["Nb", "1a", 0.9223, 0.5083, 0.4156], ["Te", "1a", 0.0393, 0.9588, 0.2558], ["Te", "1a", 0.0974, 0.4559, 0.8399], ["Te", "1a", 0.1238, 0.3598, 0.3521], ["Te", "1a", 0.2067, 0.8559, 0.9417], ["Te", "1a", 0.2232, 0.7536, 0.447], ["Te", "1a", 0.2983, 0.2594, 0.0419], ["Te", "1a", 0.3203, 0.147, 0.5464], ["Te", "1a", 0.4032, 0.656, 0.1305], ["Te", "1a", 0.4263, 0.5712, 0.6406], ["Te", "1a", 0.4987, 0.0532, 0.2405], ["Te", "1a", 0.5235, 0.959, 0.749], ["Te", "1a", 0.5931, 0.4575, 0.3346], ["Te", "1a", 0.632, 0.3528, 0.8528], ["Te", "1a", 0.6959, 0.8544, 0.4363], ["Te", "1a", 0.7222, 0.748, 0.9405], ["Te", "1a", 0.8011, 0.2511, 0.5369], ["Te", "1a", 0.8368, 0.1744, 0.0465], ["Te", "1a", 0.8933, 0.6569, 0.6467], ["Te", "1a", 0.9275, 0.5581, 0.1532], ["Te", "1a", 0.9918, 0.0546, 0.737]]}}, "notes_on_the_results": {"notes": ["Another state ties with parallel spins, which are shown by convention.", "Through its 6 Te, each Nb shares a face with 0 to 1 Nb, edges with 3 to 7 Nb, and corners with 0 to 9 Nb (Nb–Te–Nb 129 to 177°).", "The relaxed crystal is itself among the listed phases, one built by analogy with a form of Nb₃S₅.", "The magnetic order is undecided, since the lowest states are too close to rank with confidence."], "on_the_method": {"known_error": "On compounds with a large volume per atom in our tests, it missed measured formation enthalpies by 0.06 eV per atom and volumes by 1.7% on average. Its competing phases and elements may have used any of our builds. Put on one zero, their energies agreed within 0.13 meV per atom in nine of ten, but about one magnetic run in fifty ended in another state."}}, "run_times": {"relaxation_and_ground_state": ["The learned potential PET-MAD, first guess at the structure, which DFT may not use (32 atoms): 15 s on 4 vCPUs (Intel Xeon).", "r²SCAN+rVV10 single point, 18 runs: from 56 s (32 atoms, 48 k-points, light settings) to 12 min (64 atoms, 72 k-points, spin-polarised) on 16 vCPUs, summing to 57 min.", "r²SCAN+rVV10 relaxation (32 atoms, 60 k-points, spin-polarised, 7 steps): 8.3 min on 16 vCPUs (Intel Xeon).", "r²SCAN+rVV10 single point with band energies (32 atoms, 144 k-points, bands at 189 k-points, spin-polarised): 15 min on 16 vCPUs (Intel Xeon).", "r²SCAN+rVV10 single point with density of states (32 atoms, 36 k-points, 288-point k-mesh for the density of states, spin-polarised): 5.3 min on 16 vCPUs (Intel Xeon).", "r²SCAN+rVV10+SOC single point with density of states (32 atoms, 36 k-points, 288-point k-mesh for the density of states): 29 min on 16 vCPUs (Intel Xeon).", "Together these used 31 vCPU-hours."]}}